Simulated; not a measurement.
{"formula": "Cu2ZnSiTe2Se2", "space_group": "C2", "property": "large polarons", "method": {"name": "r²SCAN, by Fröhlich's model and Feynman's solution of it, from the band masses, the Born charges and the vibrations at Γ", "program": "dft", "known_error": "In our tests on six simple semiconductors and halides, the electrons' coupling lay within 20% of the value that follows from measurements in five (listed by Devreese, arXiv:cond-mat/0004497) and was half of it in CuCl (whose measured phonon we took from memory), and holes, edges of d or f bands and compounds of Pb, Bi or Po weren't tested."}, "notes": ["Spin–orbit coupling is left out. Where an edge is made of the levels of Te or Se, other than s levels, it can change that carrier's mass severalfold, and the other values change with the mass.", "Masses are in electron masses, at the polar phonons' energy from each band edge, and α is the Fröhlich coupling. The model leaves out short-range forces, which can trap a carrier whatever its α.", "Here k is in the reciprocal vectors of the cell that is given.", "The remaining notes are on the crystal's structure and ground state.", "r²SCAN puts Cu's and Ag's filled d levels too high, so such a compound's gap is typically 0.6 to 1.1 eV too narrow, and can close."], "caution": "Some of these results are doubtful; see the notes after them.", "values": {"electron_frohlich_coupling": 0.14, "electron_polaron_binding_meV": 3.8, "electron_polaron_mass_m_e": 0.12, "hole_frohlich_coupling": 0.308, "hole_polaron_binding_meV": 8.4, "hole_polaron_mass_m_e": 0.6, "mean_longitudinal_polar_phonon_meV": 27}, "structure": {"cell": {"a": 12.779, "b": 5.76, "c": 5.737, "beta": 115.88}, "sites": [["Cu", "4c", 0.2498, 0, 0.2779], ["Zn", "2a", 0, 0.4869, 0], ["Si", "2b", 0, 0.0264, 0.5], ["Te", "4c", 0.1314, 0.7658, 0.8697], ["Se", "4c", 0.1234, 0.2446, 0.3836]], "relaxed_in": "r²SCAN", "starting_structure": "a calculated one from the Open Quantum Materials Database"}, "ground_state": {"method": "r²SCAN", "program": "dft", "energy_above_hull_meV_per_atom": 37, "magnetic_order": "none"}, "notes_on_the_results": {"notes": ["ε∞ is 9.77 and ε₀ is 11.9, and 1/ε∞ − 1/ε₀, as a mean over directions, is 0.0182. The longitudinal polar modes that screen most lie between 19 and 47 meV.", "Electrons, at Γ: the conductivity mass is 0.11, and α uses ⟨√m⟩² = 0.11. Summed over the polar modes, α is 0.14, and with a mean phonon of 27 meV the length √(ħ/2mω) is 35.0 Å. The polaron is bound by 3.8 meV, and its mass is 0.12. Another valley at the zone-boundary point k = (0.5, 0.5, −0.5), 0.10 eV further from the gap, is left out.", "Holes, at Γ: the conductivity mass is 0.56, and α uses ⟨√m⟩² = 0.54, over 2 bands. Summed over the polar modes, α is 0.31, and with a mean phonon of 27 meV the length √(ħ/2mω) is 16.1 Å. The polaron is bound by 8.4 meV, and its mass is 0.60. With the band's anisotropy, the coupling is taken to add to the polaron's mass as α = 0.34 would in a round band. By direction and band, the masses run from about 0.11 to 2.3 or more, so one mass stands for them only roughly.", "With so narrow a calculated gap, ε∞ and a light band's mass can be far off, and the polarons' values with them."]}, "run_times": {"this_property": ["r²SCAN DFPT Γ-point phonons, permittivity and Born charges with their ground state (8 atoms, 200 k-points, further k-points of its own for the field's response): 3.6 min on 16 vCPUs (AMD EPYC).", "r²SCAN single point with band energies, 4 runs (8 atoms, 135 k-points): from 17 s (bands at 7 k-points) to 32 s (bands at 105 k-points) on 4 vCPUs (AMD EPYC), summing to 84 s.", "Together these used 63 vCPU-minutes."]}}